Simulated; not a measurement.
{"formula": "SnS", "space_group": "R3m", "property": "effective masses", "method": {"name": "r²SCAN+rVV10 without spin–orbit coupling or phonons, as the bare bands' conductivity masses, averaged over each edge's carriers at 300 K", "program": "The DFT code and BoltzTraP2 26.3.1"}, "notes": ["A carrier's mass is the harmonic mean over directions.", "The distance to the next band is the least at one k-point, among the states within 0.1 eV of the edge.", "Spin–orbit coupling on its heavy atoms can change the masses markedly.", "Coordinates of k are in the reciprocal axes of the conventional cell.", "The remaining notes are on the crystal's structure and ground state.", "The ground state's two gaps alone don't show whether spin–orbit coupling has inverted the bands.", "With spin–orbit coupling a gap in r²SCAN+rVV10 is usually too narrow, unless the bands are inverted, so it needn't be nearer the real one than the gap without."], "caution": "Some of these results are doubtful; see the notes after them.", "structure": {"cell": {"a": 4.07, "c": 10.263}, "sites": [["Sn", "3a", 0, 0, 0], ["S", "3a", 0, 0, 0.4768]], "relaxed_in": "r²SCAN+rVV10", "starting_structure": "a calculated one from the Open Quantum Materials Database"}, "values": {"electron_mass_mₑ": 0.13, "electron_masses_by_direction_mₑ": {"in the ab plane": 0.13, "along c": 0.11}, "electron_density_of_states_mass_mₑ": 1.1, "effective_density_of_conduction_states_at_300_K_per_cm3": 2.7e+19, "conduction_bottom_at": "near k = (0.47, 0.06, 0.46)", "distance_to_the_next_conduction_band_eV": 1.15, "hole_mass_mₑ": 0.17, "hole_masses_by_direction_mₑ": {"in the ab plane": 0.17, "along c": 0.15}, "hole_density_of_states_mass_mₑ": 0.99, "effective_density_of_valence_states_at_300_K_per_cm3": 2.5e+19, "valence_top_at": "near k = (0.49, 0.04, 0.44)", "distance_to_the_next_valence_band_eV": 2.85}, "measured": ["Measured on SnS (orthorhombic, Pnma): electron mass 0.45 m_e (density-of-states).", "Measured on SnS (Pnma): electron mass 0.45 m_e (density-of-states, approximate).", "Measured on SnS (orthorhombic, Pnma): hole mass 0.95 m_e (density-of-states).", "Measured on SnS (orthorhombic, Pnma): hole mass 0.2 m_e (single crystal, in the basal plane, infrared free-carrier reflection)."], "ground_state": {"method": "r²SCAN+rVV10", "program": "dft", "energy_above_hull_meV_per_atom": 88, "magnetic_order": "none"}, "notes_on_the_results": {"notes": ["The conduction band comes within 0.02 eV of its bottom at a point near k = (0.47, 0.04, 0.6) too.", "Spin–orbit coupling may invert these bands, which would make these masses false.", "The remaining notes are on the crystal's structure and ground state.", "The crystal lies 88 meV per atom above another structure of this formula, a measured one (COD 8104281) in space group Pnma.", "In r²SCAN+rVV10, a gap as narrow as this crystal's is often half the real one, or less."], "on_the_method": {"known_error": "Spin–orbit coupling takes much of this crystal's gap, so these masses can be far off, which our tests don't cover."}}, "run_times": {"this_property": ["r²SCAN+rVV10 single point with band energies, 6 runs (2 atoms, 432 k-points): from 6 s (bands at 2 k-points) to 10 s (bands at 320 k-points) on 4 vCPUs (Intel Xeon), summing to 52 s.", "BoltzTraP2, band interpolation and Boltzmann transport (2 atoms, 2 bands, 587 irreducible k-points): 10 s on 4 vCPUs (AMD EPYC).", "Together these used 4.1 vCPU-minutes."]}}